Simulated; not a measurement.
{"formula": "Mo2C", "space_group": "Pbcn", "property": "relaxed structure and ground state", "method": {"name": "vdW-DF-cx", "program": "VASP 6.6.1", "in_general": "The crystal is relaxed with density functional theory in VASP, a plane-wave PAW code, using vdW-DF-cx, a nonlocal van der Waals functional, with spin. DFT starts from a learned potential's guess (PET-MAD or PET-OMat) where that lies near the starting structure, and from the starting structure too where the guess goes far. A few collinear magnetic orders are tried wherever a moment survives, and the relaxation keeps the starting symmetry unless such an order lowers it. All this is at 0 K, for perfectly ordered crystals, without zero-point energy, spin–orbit coupling or a Hubbard U. VASP gives the energies, forces and stresses, and our own optimiser moves the atoms and the cell, with the stress corrected for the finite cutoff."}, "structure": {"cell": {"a": 4.711, "b": 6.025, "c": 5.193}, "sites": [["Mo", "8d", 0.2445, 0.1219, 0.0796], ["C", "4c", 0, 0.3773, 0.25]], "relaxed_in": "vdW-DF-cx", "starting_structure": "a calculated one from the Materials Project", "before_relaxation": {"space_group": "Pbcn", "cell": {"a": 4.729, "b": 6.053, "c": 5.21}, "sites": [["Mo", "8d", 0.2455, 0.122, 0.0795], ["C", "4c", 0, 0.3775, 0.25]]}}, "values": {"volume_Å3_per_atom": 12.28, "density_g_per_cm3": 9.19, "formation_energy_eV_per_atom": -0.195, "band_gap_eV": 0.0, "magnetic_order": "none"}, "notes_on_the_results": {"notes": ["Relaxed Mo₂C: space group Pbcn, 12 atoms in the primitive cell, 12.28 Å³ per atom, 9.19 g/cm³", "Neighbours: Mo has 3 C (1 at 2.09, 1 at 2.10 and 1 at 2.12 Å) and 12 Mo at 2.85 to 3.02 Å. C has 6 Mo (2 at 2.09, 2 at 2.10 and 2 at 2.12 Å) [CMo₆ octahedron].", "Formation energy: −0.195 eV per atom, from bcc Mo (space group Im-3m) and graphite (space group P6_3/mmc).", "Magnetism: no moments. No lower state came from starting with parallel spins.", "Band gap (vdW-DF-cx): none, so it is a metal. The density of states at the Fermi level, averaged over about 0.1 eV, is 0.53 per eV per atom."]}, "run_times": {"this_calculation": ["VASP, vdW-DF-cx single point, 4 runs (12 atoms): from 79 s (160 k-points, light settings) to 2.7 min (160 k-points, spin-polarised, light settings) on 16 vCPUs, summing to 7.5 min.", "The learned potential PET-OMat, finite-difference Hessian to precondition DFT's relaxation, 2 runs (12 atoms): 8 to 9 s each on 4 vCPUs (Intel Xeon).", "VASP, vdW-DF-cx relaxation, 2 runs (12 atoms): 6.1 min (144 k-points, 4 steps) and 6.6 min (336 k-points, 3 steps) on 16 vCPUs (AMD EPYC).", "VASP, vdW-DF-cx single point with band energies (12 atoms, 300 k-points, bands at 148 k-points): 4.3 min on 16 vCPUs (AMD EPYC).", "Together these used 6.5 vCPU-hours."]}}